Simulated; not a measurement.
{"material": "amorphous As₂₄Ge₁₃Te₆₃", "family": "selector and phase-change alloys", "design": {"base": "Te", "second": "As", "second_percent": 24, "third": "Ge", "third_percent": 13, "fourth": null, "fourth_percent": 0}, "nominal_atomic_percent": {"As": 24.0, "Ge": 13.0, "Te": 63.0}, "method": "One cell of this glass, which learned potentials quenched from the melt and DFT then relaxed. One cell's values scatter about the glass's. The melts were cooled under a load, which was chosen to bring six trial glasses near their measured densities. So fast a quench leaves more disorder than a real glass has, and the composition may really crystallise or unmix. VASP then calculated the cells in r²SCAN+rVV10 at one k-point, without spin. A cell counts as relaxed if no force is over 0.15 eV/Å. A learned potential proposes how the ions follow a strain or a field, and directions in which it slides are pinned. That can leave one cell's modulus a fifth too high. The moduli are Voigt's averages, an upper bound. Neighbours are counted within 0.4 Å of the sum of their covalent radii but not across four-membered rings, and their means are over the atoms. The mean bond length averages each kind of bond's median. The formation energy is from the elements' crystals and molecules, whose runs had their own cutoff and k-meshes, with no correction. The electrons' responses are plain r²SCAN's. The spectrum is of independent electrons on a finer mesh, with the empty bands raised by HSE06's shift. Tauc's line is fitted where α is 100,000 to 400,000 per cm. The index is at 1550 nm, from that spectrum alone. The index leaves out the defects' absorption, below the Tauc gap or under 0.25 eV in r²SCAN. A nearly gapless cell's index can be a fifth from the others'.", "check_against_measurements": {"summary": "Against measurements on chalcogenide films and glasses, this method's mean error, and its root-mean-square error in a change, were: density 3% low and 4% (32 cases, and 1 with no value); Young's modulus 14% low and 20% (32 cases); index 7% high and 11% (18 cases); dielectric constant κ 4% high and 24% (8 cases, and 2 with no value); Tauc gap 22% low and 29% (27 cases). Over amorphous materials of all sorts, they were 1% high and 2% for 50 bond lengths, and 1% high and 13% for 53 coordination numbers. Between like materials the Tauc gap did no better than predicting no change. There were too few cases to judge dielectric constant κ. No formation energy or thermal conductivity was compared.", "properties": {"density": {"bar": "met", "least_change_taken_as_resolved": "10%"}, "Young's modulus": {"bar": "missed, with an error in a change of 20%, against a bar of 13% and 44% for predicting no change", "least_change_taken_as_resolved": "22%"}, "refractive index": {"bar": "missed, with an error in a change of 11%, against a bar of 3.5% and 22% for predicting no change", "least_change_taken_as_resolved": "13%"}, "mean bond length": {"bar": "missed, with an error in a change of 2.7% among films, against a bar of 2% and 22% for predicting no change", "least_change_taken_as_resolved": "4%"}, "mean coordination number": {"bar": "missed, with an error in a change of 13% (15% among films), against a bar of 10% and 69% for predicting no change", "least_change_taken_as_resolved": "17%"}}, "failed": {"Tauc gap, between like materials": "an error in a change of 29%, against a bar of 9% and 24% for predicting no change"}}, "atoms_in_the_cell": {"As": 24, "Ge": 13, "Te": 63}, "density_g_per_cm3": 5.25, "youngs_modulus_gpa": 20.123, "mean_coordination": 2.6, "mean_bond_length_angstrom": 2.671, "formation_energy_ev_per_atom": 0.105, "static_dielectric_constant": 24.493, "refractive_index": 4.352, "tauc_gap_ev": 0.718, "bulk_modulus_gpa": 14.64, "shear_modulus_gpa": 7.917, "electronic_dielectric_constant": 14.924, "hse06_gap_between_levels_at_gamma_ev": 0.783, "failures": [], "structure_from_the_learned_potential": {"cubic_cell_side_angstrom": 14.91, "positions_angstrom": {"As": [[1.108, 2.507, 8.334], [0.305, 10.392, 10.514], [8.859, 11.898, 13.388], [6.991, 10.509, 5.479], [2.948, 0.592, 0.664], [12.306, 6.077, 1.484], [1.769, 0.27, 7.479], [7.9, 11.84, 8.907], [2.299, 9.178, 9.685], [1.432, 1.876, 2.258], [4.014, 0.035, 8.525], [12.173, 3.89, 7.882], [5.706, 3.562, 2.814], [3.146, 11.778, 11.801], [2.632, 0.903, 4.188], [1.568, 8.55, 7.426], [6.211, 2.965, 8.533], [5.216, 10.644, 3.683], [11.611, 12.779, 0.466], [3.576, 11.301, 9.393], [4.487, 8.321, 4.24], [4.262, 4.341, 8.029], [10.004, 10.882, 0.432], [10.234, 3.454, 11.635]], "Ge": [[1.235, 10.642, 6.207], [9.205, 4.773, 2.095], [1.881, 13.497, 3.933], [3.864, 5.622, 0.433], [13.162, 14.589, 11.779], [5.537, 12.443, 12.161], [5.866, 3.002, 0.391], [11.597, 11.153, 10.555], [8.541, 10.954, 3.63], [1.85, 7.265, 12.412], [10.64, 13.758, 2.6], [9.801, 14.784, 10.539], [0.811, 12.049, 14.505]], "Te": [[3.274, 4.596, 2.887], [14.225, 0.304, 1.813], [14.25, 13.647, 4.568], [3.269, 12.232, 5.797], [7.177, 4.934, 14.146], [14.065, 12.035, 6.939], [2.231, 14.249, 11.522], [0.665, 13.446, 9.13], [9.34, 10.111, 11.42], [4.494, 5.821, 10.223], [14.029, 5.434, 6.78], [7.236, 13.935, 10.448], [14.81, 3.841, 14.566], [7.439, 5.839, 10.126], [7.581, 3.329, 11.87], [7.094, 9.384, 2.145], [4.765, 0.573, 2.652], [8.595, 2.293, 2.887], [1.316, 6.368, 14.897], [12.99, 9.298, 9.342], [13.154, 8.723, 1.144], [6.892, 12.833, 6.656], [0.228, 14.752, 13.982], [12.963, 12.012, 12.577], [5.98, 10.214, 9.933], [4.248, 8.307, 12.767], [10.779, 5.881, 10.713], [14.09, 4.326, 2.268], [0.836, 3.508, 5.887], [13.534, 1.94, 8.999], [8.085, 13.271, 2.45], [6.895, 5.949, 2.453], [9.568, 6.222, 6.754], [10.819, 6.22, 3.612], [10.936, 13.073, 5.147], [2.024, 7.731, 3.528], [7.553, 7.762, 7.932], [6.513, 10.964, 14.077], [10.998, 10.322, 4.0], [2.648, 12.567, 1.581], [3.396, 8.589, 0.545], [9.962, 0.757, 6.235], [11.296, 9.018, 14.023], [9.97, 9.213, 7.971], [11.637, 2.807, 5.524], [0.312, 9.856, 3.927], [13.733, 11.606, 1.439], [7.106, 0.73, 0.073], [4.122, 8.426, 6.853], [11.119, 1.389, 2.086], [9.843, 2.207, 9.299], [0.083, 9.13, 12.764], [5.005, 14.824, 13.276], [3.536, 2.97, 14.154], [5.656, 5.641, 6.121], [10.742, 0.309, 12.909], [10.655, 4.945, 14.685], [1.427, 5.6, 10.55], [4.183, 2.06, 10.17], [7.863, 3.964, 6.12], [5.437, 1.28, 6.647], [11.231, 13.212, 8.976], [12.793, 5.629, 12.623]]}}, "structure_relaxed_by_dft": {"cubic_cell_side_angstrom": 15.052, "positions_angstrom": {"As": [[0.964, 2.385, 8.432], [0.408, 10.548, 10.736], [9.061, 11.977, 13.598], [7.159, 10.654, 5.426], [2.876, 0.972, 0.801], [12.348, 6.274, 1.539], [1.837, 0.201, 7.55], [8.039, 11.62, 9.098], [2.382, 9.284, 9.811], [1.484, 2.256, 2.475], [4.086, 14.954, 8.596], [12.076, 3.321, 7.825], [5.84, 3.551, 2.71], [3.472, 11.839, 11.929], [2.76, 0.998, 4.267], [1.565, 8.831, 7.524], [6.04, 2.997, 8.704], [5.426, 10.709, 3.573], [11.914, 12.983, 0.336], [3.822, 11.346, 9.493], [4.569, 8.452, 4.329], [4.166, 4.425, 8.118], [10.322, 11.031, 0.464], [10.451, 3.384, 11.605]], "Ge": [[1.166, 10.895, 6.253], [9.219, 5.148, 2.094], [1.952, 13.729, 3.869], [3.947, 5.822, 0.357], [13.385, 14.936, 12.04], [5.79, 12.568, 12.509], [6.058, 2.957, 0.276], [11.808, 11.312, 10.653], [8.642, 11.416, 3.633], [1.844, 7.276, 12.577], [10.715, 14.248, 2.206], [9.744, 14.73, 10.754], [0.809, 12.216, 14.747]], "Te": [[3.368, 4.562, 2.78], [14.319, 0.607, 1.793], [14.505, 14.112, 4.595], [3.263, 12.389, 5.74], [7.266, 4.984, 14.188], [14.198, 12.42, 6.915], [2.404, 14.247, 11.71], [0.839, 13.565, 9.332], [9.638, 10.199, 11.685], [4.572, 5.789, 10.365], [13.803, 4.994, 6.671], [7.114, 14.161, 10.771], [14.966, 3.933, 14.985], [7.521, 5.834, 10.217], [7.738, 3.41, 11.937], [7.506, 9.465, 2.327], [4.819, 0.664, 2.665], [8.714, 2.603, 2.773], [1.329, 6.458, 0.069], [13.355, 9.599, 9.378], [13.277, 8.889, 1.289], [6.903, 12.778, 6.954], [0.241, 14.95, 14.293], [13.25, 12.273, 12.592], [6.069, 9.989, 9.985], [4.313, 8.147, 12.932], [11.163, 5.708, 10.668], [14.115, 4.582, 2.492], [0.836, 3.371, 5.987], [13.595, 1.294, 8.521], [8.187, 13.542, 2.125], [6.761, 6.063, 2.388], [9.52, 6.205, 6.75], [10.862, 6.498, 3.681], [11.272, 13.953, 4.886], [2.146, 7.783, 3.6], [7.495, 7.803, 7.945], [6.846, 10.621, 13.933], [11.117, 11.187, 4.454], [2.644, 12.434, 1.713], [3.539, 8.648, 0.573], [9.076, 0.313, 6.256], [11.593, 9.207, 14.14], [9.598, 9.694, 7.925], [10.946, 2.382, 5.584], [0.229, 9.758, 4.116], [13.913, 11.851, 1.581], [7.363, 0.745, 14.615], [4.123, 8.773, 6.923], [11.04, 1.689, 1.484], [9.615, 1.937, 9.421], [0.142, 9.188, 12.95], [5.182, 14.109, 14.57], [3.69, 2.849, 14.189], [5.5, 5.601, 6.138], [10.796, 0.259, 13.045], [10.665, 5.129, 14.82], [1.428, 5.712, 10.641], [4.262, 1.825, 10.373], [7.822, 4.088, 6.087], [5.581, 1.211, 6.812], [11.022, 13.206, 9.009], [12.972, 5.182, 12.792]]}}, "run_times": ["melt and quench on a learned NEP in LAMMPS, and an anneal on PET-MAD-S 1.6, 6 runs (100 atoms): 1,277 to 1,502 s each on 4 vCPUs (AMD EPYC).", "r²SCAN+rVV10 relaxation in VASP, 6 runs (100 atoms): 894 to 2,754 s each on 16 vCPUs (AMD EPYC).", "r²SCAN response to a field in VASP, 3 runs (100 atoms): 2,431 to 4,236 s each on 16 vCPUs (AMD EPYC).", "r²SCAN+rVV10 force constants in VASP, 3 runs (100 atoms): 690 to 1,059 s each on 16 vCPUs (AMD EPYC).", "r²SCAN+rVV10 elastic constants in VASP, 6 runs (100 atoms): 915 to 3,003 s each on 16 vCPUs (AMD EPYC).", "HSE06 levels in VASP, 4 runs (100 atoms): 250 to 319 s each on 16 vCPUs (AMD EPYC).", "r²SCAN optical spectrum in VASP, 4 runs (100 atoms): 529 to 2,343 s each on 16 vCPUs (AMD EPYC).", "r²SCAN response to a field in VASP, with no result: 110 s on 16 vCPUs (AMD EPYC)."]}